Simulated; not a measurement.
{"formula": "Ca3Rh2H", "space_group": "C2/c", "property": "electric field gradients and quadrupole couplings", "method": {"name": "r²SCAN", "program": "dft", "known_error": "In our tests on 74 crystals, 83 quadrupole couplings of various elements lay typically 10% from the measured ones, and within 25% four times in five, though small ones can be far off."}, "notes": ["The gradients are for atoms at rest. Vzz is the tensor's principal value of largest size. A coupling is the size of eQVzz/h, for the isotope's tabulated quadrupole moment Q (Stone, IAEA, INDC(NDS)-0833, 2021). A site's number counts its element's sites in the structure's order.", "Our tests had no ²H."], "caution": "Some of these results are doubtful; see the notes after them.", "values": {"sites": {"Ca1": {"Vzz_1e21_V_per_m2": 1.96, "asymmetry": 0.1, "Vzz_axis": "at 90° to the line to its nearest atom, an H", "isotope": "43Ca", "quadrupole_coupling_size_MHz": 1.93, "highest_NQR_line_MHz": 0.413}, "Ca2": {"Vzz_1e21_V_per_m2": -3.1, "asymmetry": 0.93, "Vzz_axis": "at 13° to the line to its nearest atom, an H", "isotope": "43Ca", "quadrupole_coupling_size_MHz": 3.06, "highest_NQR_line_MHz": 0.595}, "Rh": {"Vzz_1e21_V_per_m2": -13.2, "asymmetry": 0.3}, "H": {"Vzz_1e21_V_per_m2": 1.01, "asymmetry": 0.19, "isotope": "2H", "quadrupole_coupling_size_MHz": 0.07, "highest_NQR_line_MHz": 0.055}}}, "structure": {"cell": {"a": 8.955, "b": 7.855, "c": 6.99, "beta": 103.92}, "sites": [["Ca", "4e", 0, 0.1009, 0.25], ["Ca", "8f", 0.1671, 0.4334, 0.9659], ["Rh", "8f", 0.1496, 0.2334, 0.6202], ["H", "4e", 0, 0.7842, 0.25]], "relaxed_in": "r²SCAN", "starting_structure": "a calculated one from the Alexandria database"}, "ground_state": {"method": "r²SCAN", "program": "dft", "energy_above_hull_meV_per_atom": 1, "magnetic_order": "none"}, "notes_on_the_results": {"notes": ["At Rh and H, a coarser mesh of k-points may change the gradient by up to a quarter, or by 0.04 × 10²¹ V/m² where it is small.", "Where the asymmetry is near 1, Vzz's sign and axis say little."]}, "run_times": {"this_property": ["r²SCAN single point with electric field gradients, 2 runs (12 atoms): 6 s (405 k-points) and 1.9 min (768 k-points) on 16 vCPUs."]}}